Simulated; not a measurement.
{"formula": "K2BaCu(NO2)6", "space_group": "Fmmm", "property": "effective masses", "method": {"name": "r²SCAN without spin–orbit coupling or phonons, as the bare bands' conductivity masses, averaged over each edge's carriers at 300 K", "program": "The DFT code and BoltzTraP2 26.3.1", "known_error": "We have no test on magnets or on bands as narrow as its electrons' and holes', whose masses depend strongly on the functional, and whose real carriers often hop as small polarons."}, "notes": ["A carrier's mass is the harmonic mean over directions.", "The distance to the next band is the least at one k-point, among the states within 0.1 eV of the edge.", "A density-of-states mass is that of one band with both spins which would hold as many carriers.", "The moments are held in their order, which a real crystal may have lost at 300 K. Another order, even of nearly the same energy, can halve or double a heavy mass.", "Values are capped at 50 mₑ. A heavier mass is only rough, and the interpolation's noise can make it far too light.", "Coordinates of k are in the reciprocal axes of the conventional cell.", "The remaining notes are on the crystal's structure and ground state.", "r²SCAN can choose the wrong magnetic order, or give one to a crystal that really has none."], "caution": "Some of these results are doubtful; see the notes after them.", "structure": {"cell": {"a": 10.621, "b": 10.666, "c": 11.197}, "sites": [["K", "8f", 0.25, 0.25, 0.25], ["Ba", "4a", 0, 0, 0], ["Cu", "4b", 0, 0, 0.5], ["N", "8g", 0.3095, 0, 0], ["N", "8h", 0, 0.3097, 0], ["N", "8i", 0, 0, 0.294], ["O", "16m", 0, 0.1001, 0.2351], ["O", "16n", 0.2496, 0, 0.0955], ["O", "16o", 0.1007, 0.25, 0]], "relaxed_in": "r²SCAN", "starting_structure": "a measured one from the Crystallography Open Database"}, "values": {"electron_mass_mₑ": 3.2, "electron_masses_by_direction_mₑ": {"along a": 1.9, "along b": 2.4, "along c": "over 50"}, "electron_density_of_states_mass_mₑ": 3.0, "effective_density_of_conduction_states_at_300_K_per_cm3": 1.3e+20, "conduction_bottom_at": "zone-boundary point k = (1, 0, 0)", "distance_to_the_next_conduction_band_of_its_spin_eV": 0.86, "distance_to_the_conduction_bottom_of_the_other_spin_eV": 0.81, "hole_mass_mₑ": 3.7, "hole_masses_by_direction_mₑ": {"along c": 1.4, "along b": 22, "along a": "over 50"}, "hole_density_of_states_mass_mₑ": 8.5, "effective_density_of_valence_states_at_300_K_per_cm3": 6.2e+20, "valence_top_at": "zone-boundary point k = (0.5, 0.5, 0.5)", "distance_to_the_next_valence_band_of_its_spin_eV": 1.09, "distance_to_the_valence_top_of_the_other_spin_eV": 0.27}, "ground_state": {"method": "r²SCAN", "program": "dft", "energy_above_hull_meV_per_atom": 159, "magnetic_order": "ferromagnetic", "kind_of_order_is_decided_in_this_method": false}, "notes_on_the_results": {"notes": ["Electrons, whose edge lies at the zone-boundary point k = (1, 0, 0): 1.95 mₑ along a, 2.35 along b and 110 along c, with a harmonic mean of 3.16. Their density-of-states mass, that of one band with both spins which would hold as many carriers as all their valleys do, is 2.97 mₑ. At the edge's own wavevector, the next band of its spin lies 1.10 eV higher. Among the states within 0.1 eV of the edge, that vertical distance falls to about 0.86 eV. The other spin's edge lies about 0.81 eV higher.", "Holes, whose edge lies at the zone-boundary point k = (0.5, 0.5, 0.5): 1.35 mₑ along c, 21.8 along b and 57 along a, with a harmonic mean of 3.72. Their density-of-states mass, that of one band with both spins which would hold as many carriers as all their valleys do, is 8.51 mₑ. At the edge's own wavevector, the next band of its spin lies 1.52 eV lower. Among the states within 0.1 eV of the edge, that vertical distance falls to about 1.09 eV. The other spin's edge lies about 0.27 eV lower.", "The gap of these bands, 0.66 eV, is well under HSE06's, 2.70, but HSE06 can overstate the gaps of such compounds, so either may be the nearer.", "The remaining notes are on the crystal's structure and ground state.", "The magnetic order is undecided, since the lowest states are too close to rank with confidence. The spins lie 7.5 Å or more apart and hardly couple, so they would be paramagnetic at all but the lowest temperatures.", "The gap depends on the order: in r²SCAN and on the same k-points, another state, with opposed spins and no net moment, has a gap that is 0.08 eV wider.", "Without a U, the gap in r²SCAN of a compound with moments on an open d shell can be several times too narrow."]}, "run_times": {"this_property": ["r²SCAN single point with band energies, 6 runs (22 atoms, 128 k-points, spin-polarised): from 18 s (bands at 1 k-point) to 76 s (bands at 320 k-points) on 16 vCPUs (AMD EPYC), summing to 4.5 min.", "BoltzTraP2, band interpolation and Boltzmann transport (22 atoms, 4 bands, 537 irreducible k-points): 4 s on 4 vCPUs (AMD EPYC).", "Together these used 73 vCPU-minutes."]}}